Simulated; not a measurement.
{"formula": "Li3NpGe2Se6", "space_group": "C2/m", "property": "altermagnetism and spin splitting", "method": {"name": "r²SCAN", "program": "dft", "known_error": "Its classing of a given order agreed with a second analysis for all 137 antiferromagnets in our tests, so it is as sure as the calculated order and structure."}, "notes": ["These values belong to the calculated collinear order, which may well not be the real one, and another order would have others.", "The values leave out spin–orbit coupling.", "The remaining notes are on the crystal's structure and ground state.", "A partly filled 5f shell has several states in r²SCAN, and a calculation can end in one that is up to 0.1 eV per atom above the lowest, with another gap and another ranking of the magnetic orders.", "The moments on neptunium are the spins alone, without the orbital moment, which opposes the spin and is usually as large or larger. The real moments on neptunium, and their order, may be quite different, or they may vanish.", "r²SCAN can give a metal moments that are too large, or that the real one lacks, and can choose the wrong order."], "values": {"is_altermagnet": false, "largest_spin_moment_within_a_sphere_μB": 3.03}, "structure": {"cell": {"a": 6.897, "b": 11.922, "c": 6.766, "beta": 109.86}, "sites": [["Li", "2a", 0, 0, 0], ["Li", "4g", 0, 0.3274, 0], ["Np", "2d", 0, 0.5, 0.5], ["Ge", "4h", 0, 0.1654, 0.5], ["Se", "4i", 0.2453, 0, 0.7477], ["Se", "8j", 0.2511, 0.3314, 0.7468]], "relaxed_in": "r²SCAN", "starting_structure": "a calculated one from the Alexandria database"}, "ground_state": {"method": "r²SCAN", "program": "dft", "energy_above_hull_meV_per_atom": 91, "magnetic_order": "antiferromagnetic"}, "notes_on_the_results": {"notes": ["In the calculated order, spins are parallel out to 6.77 Å, and opposed in 2/3 of the Np–Np pairs at 6.89 Å and in all at 7.85 Å. The real crystal's pattern can be another.", "It isn't an altermagnet, since a translation takes one spin's atoms to the other's, which makes the two spins' bands the same at every k-point. None of the orders that were searched is one.", "The remaining notes are on the crystal's structure and ground state.", "The ground state's Fermi level lies about 0.4 eV below a gap of about 0.4 eV, with 2 holes between them for every 24 atoms. r²SCAN puts the filled 5f levels of neptunium too high and the empty ones too low, which can close a gap."]}}